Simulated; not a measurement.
{"formula": "Cr2NbV3(PO4)6", "space_group": "P1", "property": "band gap and magnetic moments under pressure", "method": {"name": "r²SCAN+U (U = 1 eV on Cr and 1 eV on V), from cells of slightly less and more volume with the shape and atoms relaxed, at 0 K", "program": "dft", "known_error": "In our tests of r²SCAN on nine mostly stiff crystals without moments, the gap's dE/d ln V was on average 1.0 eV from the measured one and its dE/dP 7 meV per GPa, though a soft crystal's error per GPa can be many times that, and those tests say nothing of a magnet's slopes."}, "notes": ["The remaining notes are on the crystal's structure and ground state.", "In our tests on oxides, the gap in r²SCAN with a U missed measured ones by 0.5 eV on average, and was about as often too wide as too narrow.", "r²SCAN+U can choose the wrong magnetic order, or give one to a crystal that really has none.", "With a U, an order of the d orbitals can distort a crystal far more than it really does."], "caution": "Some of these results are doubtful; see the notes after them.", "values": {"gap_slope_with_pressure_meV_per_GPa": null, "gap_slope_with_log_volume_eV": null, "least_direct_gap_slope_with_log_volume_eV": 7.52, "log_moment_slope_with_log_volume": 0.17, "hydrostatic_bulk_modulus_GPa": 133}, "structure": {"cell": {"a": 8.475, "b": 8.477, "c": 8.625, "alpha": 91.89, "beta": 117.88, "gamma": 119.31}, "sites": [["Cr", "1a", 0, 0, 0], ["Cr", "1a", 0.0117, 0.5063, 0.5114], ["Nb", "1a", 0.3009, 0.8607, 0.1553], ["V", "1a", 0.2927, 0.3594, 0.6501], ["V", "1a", 0.7274, 0.1488, 0.871], ["V", "1a", 0.7336, 0.6496, 0.3702], ["P", "1a", 0.2219, 0.964, 0.7596], ["P", "1a", 0.2283, 0.4483, 0.9746], ["P", "1a", 0.5038, 0.7491, 0.5513], ["P", "1a", 0.5309, 0.2648, 0.4825], ["P", "1a", 0.7964, 0.5485, 0.0442], ["P", "1a", 0.8139, 0.0488, 0.2625], ["O", "1a", 0.0413, 0.2532, 0.9497], ["O", "1a", 0.0522, 0.7669, 0.6012], ["O", "1a", 0.1822, 0.9443, 0.9233], ["O", "1a", 0.1927, 0.1178, 0.6994], ["O", "1a", 0.2002, 0.4452, 0.786], ["O", "1a", 0.205, 0.6138, 0.0215], ["O", "1a", 0.3159, 0.5901, 0.5594], ["O", "1a", 0.3664, 0.0971, 0.2892], ["O", "1a", 0.392, 0.3174, 0.501], ["O", "1a", 0.3924, 0.8116, 0.3872], ["O", "1a", 0.4397, 0.4929, 0.1327], ["O", "1a", 0.4456, 0.01, 0.8357], ["O", "1a", 0.5797, 0.9933, 0.189], ["O", "1a", 0.5905, 0.5138, 0.885], ["O", "1a", 0.6251, 0.688, 0.5131], ["O", "1a", 0.6388, 0.2021, 0.6346], ["O", "1a", 0.6697, 0.9145, 0.7368], ["O", "1a", 0.7068, 0.4227, 0.459], ["O", "1a", 0.8294, 0.571, 0.2362], ["O", "1a", 0.8347, 0.8951, 0.3305], ["O", "1a", 0.8394, 0.3999, 0.0146], ["O", "1a", 0.8449, 0.0601, 0.1002], ["O", "1a", 0.9701, 0.2442, 0.4197], ["O", "1a", 0.9872, 0.7545, 0.0717]], "relaxed_in": "r²SCAN+U (U = 1 eV on Cr and 1 eV on V)", "starting_structure": "a calculated one from the Materials Project"}, "ground_state": {"method": "r²SCAN+U", "program": "dft", "energy_above_hull_meV_per_atom": 43, "band_gap_eV": 0.97, "magnetic_order": "ferrimagnetic", "kind_of_order_is_decided_in_this_method": false}, "notes_on_the_results": {"notes": ["With 2% less and more volume (steps of 0.02 in ln V), and the shape and atoms relaxed, in the same magnetic order, the pressure changes by +2.77 and −2.56 GPa, which is a bulk modulus of 133 GPa. Each 1% of volume changes a by 0.35%, b by 0.34% and c by 0.30%, and the angles too.", "The r²SCAN+U gap changes by −148 meV when squeezed and by +131 meV when stretched. Those make no single slope, as the top of the valence bands moves to another k-point when stretched. The squeezed side alone gives a dE/d ln V of 7.41 eV and the stretched side 6.56, and neither counts as a result.", "The least direct gap changes by −150 meV when squeezed and by +151 meV when stretched, so its dE/d ln V is 7.52 eV and its dE/dP is −56.4 meV per GPa.", "The integral of the spin density's size, which is 0.40 μB per atom, changes by −0.34% when squeezed and by +0.34% when stretched, so d ln m/d ln V is 0.17. The net moment doesn't change.", "The remaining notes are on the crystal's structure and ground state.", "The crystal's relaxation began in space group R3 with 36 atoms in the primitive cell, and didn't keep that symmetry.", "The magnetic order is undecided, since the lowest states are too close to rank with confidence."]}, "run_times": {"this_property": ["r²SCAN+U relaxation in a fixed cell, 9 runs (36 atoms, 5×5×5 k-mesh, spin-polarised): from 6.4 min (4 steps) to 12 min (8 steps) on 16 vCPUs (AMD EPYC), summing to 85 min.", "r²SCAN+U single point with band energies, 3 runs (36 atoms, 5×5×5 k-mesh, bands at 52 k-points, spin-polarised): 2.8 to 3.2 min each on 16 vCPUs (AMD EPYC), summing to 8.9 min.", "Together these used 25 vCPU-hours."]}}